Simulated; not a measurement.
{"formula": "Y3PdSn2", "space_group": "Pnma", "property": "electric field gradients and quadrupole couplings", "method": {"name": "r²SCAN", "program": "our DFT code", "known_error": "In our tests on 74 crystals, none a known magnet or with a U, 83 quadrupole couplings lay typically 10% from the measured ones, but small ones can be far off, and in four salts with nearly degenerate d orbitals Fe's Mössbauer splittings were mostly 1.6 to 3 times too large."}, "notes": ["The gradients are for atoms at rest. Vzz is the tensor's principal value of largest size. A coupling is the size of eQVzz/h, for the isotope's tabulated quadrupole moment Q (Stone, IAEA, INDC(NDS)-0833, 2021). A site's number counts its element's sites in the structure's order.", "Spin–orbit coupling is left out, which can move the gradients at and beside Sn. In our tests it moved some heavy elements' by next to nothing, and Bi's in Bi₂Se₃ by over half.", "The gradient at Pd is what is left of large parts that cancel. In our repeats of gradients over 0.3 × 10²¹ V/m² that passed our other checks, our DFT code's and VASP's sizes differed by over a quarter at 3 of 36 sites of Pd and 12 of 55 of Pt.", "The gradients are those of the magnetic state, whose order, uneven filling of the orbitals or slight distortion can give a site a gradient or an asymmetry that the structure's symmetry forbids. Where it makes a site's atoms differ, the largest is given. An NQR line leaves out the hyperfine field of that order, which would split it."], "caution": "Some of these results are doubtful; see the notes after them.", "structure": {"cell": {"a": 12.127, "b": 4.5, "c": 11.611}, "sites": [["Y", "4c", 0.0539, 0.25, 0.1292], ["Y", "4c", 0.2301, 0.25, 0.7992], ["Y", "4c", 0.3749, 0.25, 0.0566], ["Pd", "4c", 0.1233, 0.25, 0.3735], ["Sn", "4c", 0.3136, 0.25, 0.5029], ["Sn", "4c", 0.4957, 0.25, 0.811]], "relaxed_in": "r²SCAN", "starting_structure": "a calculated one from the Alexandria database"}, "values": {"sites": {"Y1": {"Vzz_1e21_V_per_m2": -2.42, "asymmetry": 0.83}, "Y2": {"Vzz_1e21_V_per_m2": -4.96, "asymmetry": 1.0}, "Y3": {"Vzz_1e21_V_per_m2": 2.85, "asymmetry": 0.2}, "Pd": {"Vzz_1e21_V_per_m2": 15.4, "asymmetry": 0.2, "Vzz_axis": "at 84° to its shortest bond (to Sn)", "isotope": "105Pd", "quadrupole_coupling_size_MHz": 245, "highest_NQR_line_MHz": 73.0}, "Sn1": {"Vzz_1e21_V_per_m2": 7.63, "asymmetry": 0.88}, "Sn2": {"Vzz_1e21_V_per_m2": -2.73, "asymmetry": 0.99}}}, "ground_state": {"method": "r²SCAN", "program": "our DFT code", "energy_above_hull_meV_per_atom": 0, "magnetic_order": "ferromagnetic", "kind_of_order_is_decided_in_this_method": false}, "notes_on_the_results": {"notes": ["By Löwdin's projections, Pd's d orbitals hold 9.32 electrons, and dxy + dx²−y² − (dxz + dyz)/2 − dz² is −0.03, with z along the axis of Vzz. These counts move charge from anions to cations, so they compare only between sites with like neighbours, and to about 0.03 electron. A positive imbalance makes Vzz more positive, but uneven p orbitals, which aren't counted, often outweigh it.", "At Y1, Y2, Y3, Sn1 and Sn2, a coarser mesh of k-points may change the gradient by up to a quarter, or by 0.04 × 10²¹ V/m² where it is small.", "Where the asymmetry is near 1, Vzz's sign and axis say little.", "The remaining notes are on the crystal's structure and ground state.", "The magnetic order is undecided, since a rougher run with opposed spins, which are slight within the atomic spheres, ended near or below parallel spins and wasn't followed up. DFT often gives a metal weak moments that the real one lacks, so this one's may not be real."]}, "run_times": {"this_property": ["Our DFT code, r²SCAN single point with electric field gradients, 2 runs (24 atoms, spin-polarised): 95 s (144 k-points) and 5.5 min (350 k-points) on 16 vCPUs.", "Our DFT code, r²SCAN single point (24 atoms, 144 k-points, spin-polarised): 2.0 min on 16 vCPUs (AMD EPYC).", "Together these used 2.4 vCPU-hours."]}}